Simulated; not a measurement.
{"formula": "MnPd2Zn", "space_group": "I4/mmm", "property": "altermagnetism and spin splitting", "method": {"name": "r²SCAN", "program": "dft", "known_error": "Its classing of a given order agreed with a second analysis for all 137 antiferromagnets in our tests, so it is as sure as the calculated order and structure."}, "notes": ["The remaining notes are on the crystal's structure and ground state.", "r²SCAN can give a metal moments that are too large, or that the real one lacks, and can choose the wrong order."], "caution": "The crystal's structure or ground state is in some doubt; see the notes after the results.", "values": {"is_altermagnet": false, "largest_spin_moment_within_a_sphere_μB": 4.1}, "structure": {"cell": {"a": 4.063, "c": 6.955}, "sites": [["Mn", "2a", 0, 0, 0], ["Pd", "4d", 0, 0.5, 0.25], ["Zn", "2b", 0, 0, 0.5]], "relaxed_in": "r²SCAN", "starting_structure": "a calculated one from the Materials Project"}, "ground_state": {"method": "r²SCAN", "program": "dft", "energy_above_hull_meV_per_atom": 4, "magnetic_order": "antiferromagnetic"}, "notes_on_the_results": {"notes": ["In the calculated order, spins are parallel out to 4.06 Å, and opposed in all of the Mn–Mn pairs at 4.51 Å and in none at 5.75 Å. The real crystal's pattern can be another.", "It isn't an altermagnet, since a translation takes one spin's atoms to the other's, which makes the two spins' bands the same at every k-point. None of the orders that were searched is one.", "The remaining notes are on the crystal's structure and ground state.", "The crystal's relaxation began in space group Fm-3m with 4 atoms in the primitive cell, and didn't keep that symmetry.", "Against the structure on which the magnetic orders were first compared, the lowest one's relaxation strains the crystal by up to 12.5%."]}}